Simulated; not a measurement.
{"material": "I4₁/a CaWO₄(001) on R-3c InF₃(10-14)", "family": "junctions of semiconductors and insulators", "design": {"substrate": "InF3", "film": "CaWO4", "fit": 1}, "method": "One abrupt interface between two stoichiometric slabs in vacuum, at 0 K, with the film strained to the substrate. Indices are on the axes of each space group's standard setting. Each crystal was relaxed beforehand in r²SCAN+rVV10 in VASP. The learned potential PET-MAD ranked its faces and endings, and with D3 chose the arrangement, and but for magnetic metals and some other magnets set the film's thinning and inner displacements and each slab's far face, which DFT holds as they are. r²SCAN+rVV10 in our DFT code (PAW, 480 eV, dipole correction) relaxed up to 6 Å on each side of the interface, and the same atoms of each slab alone, for up to three pairs of endings. The values are those of the pair with the highest work of separation less the cost of its two cuts, which is the potential's less what the bare slabs gain in DFT. Band edges are those of the unstrained bulk crystals in HSE06, plus any spin–orbit shift from r²SCAN in VASP, lined up by the atoms' potentials in each slab's middle, and followed to the interface along any field there.", "check_against_measurements": {"summary": "The valence offsets were compared with published measurements on 103 pairs, whatever face was measured, and the conduction offsets on 40, many of them derived from measured gaps. They were 0.91 and 0.93 eV off (root mean square). Half of the valence offsets were within 0.38 eV, but 19 missed by over 1 eV, and the worst by 3.9 eV. Sorted afterwards, those with a face that is said to be made neutral by a partly filled plane, or with a warning of a field, did no better than predicting no change, and those with a gap of over 6 eV were about 1.2 eV off. The work and the dipole are unchecked. About a fifth of the library was added after this comparison: most of its magnets, ordered alloys and semimetals, every crystal of over 24 atoms, and those with Pr, Nd or a noble gas.", "properties": {"valence offset": {"bar": "missed, with a mean error in a change of 0.92 eV, against a bar of 0.35 and 1.76 for predicting no change", "least_change_taken_as_resolved": "0.95 eV"}, "conduction offset": {"bar": "missed, with a mean error in a change of 0.70 eV, against a bar of 0.35 and 1.42 for predicting no change", "least_change_taken_as_resolved": "0.95 eV"}}}, "known_limit": "Our DFT code often warns that a k-mesh, which is shifted off Γ, lacks the crystal's symmetry. For 107 bulk crystals with that warning, the HSE06 gaps were within 0.1 eV of VASP's. Its effect on the slabs is untested.", "warnings": ["Nothing tests how far the two crystals would react in time, or whether this interface could be grown. Other faces, endings or oxygen contents can give very different values."], "caution": "Some of these results are doubtful; see the notes after them.", "substrate": {"formula": "InF3", "space_group": "R-3c", "lattice_lengths_A": [5.083, 5.083, 14.821], "face": "(10-14)", "cells_in_the_ending": 1, "outer_planes_before_relaxing": "F₂, In₂F₂ at 1.0 Å, F₂ at 1.9 Å, F₂ at 2.8 Å", "on_the_relaxed_bare_face": "each element's outermost atom lies at a depth of 0.0 Å for F and 1.5 Å for In", "hse06_gap_eV": 6.44, "r2scan_rvv10_gap_without_spin_orbit_coupling_eV": 5.04, "spin_orbit_coupling_included": true, "bare_ionisation_energy_eV": 12.08, "bare_electron_affinity_eV": 5.64}, "film": {"formula": "CaWO4", "space_group": "I4_1/a", "lattice_lengths_A": [5.222, 5.222, 11.258], "face": "(001)", "cells_in_the_ending": 1, "outer_planes_before_relaxing": "O₂, CaW at 1.0 Å, O₂ at 2.0 Å, O₂ at 2.8 Å", "on_the_relaxed_bare_face": "each element's outermost atom lies at a depth of 0.0 Å for O, 1.0 Å for Ca and 1.0 Å for W", "note": "The lattice lengths are the unstrained crystal's, and the bare levels the strained film's.", "hse06_gap_eV": 5.58, "r2scan_rvv10_gap_without_spin_orbit_coupling_eV": 4.54, "spin_orbit_coupling_included": true, "bare_ionisation_energy_eV": 8.56, "bare_electron_affinity_eV": 2.97}, "fit": "3 cells of CaWO₄(001) on 2 of InF₃(10-14), with [100] along [1-210], in 78.0 Å² and 238 atoms; the film is strained by −2.1% and −2.7% in the plane and +2.2% along its normal", "values": {"valence_offset_eV": 1.94, "conduction_offset_eV": 1.08, "work_of_separation_J_per_m2": 1.13, "shortest_distance_across_A": 2.15, "interface_dipole_eV": -1.58, "alignment": "staggered (type II), with the lower conduction edge in InF₃ and the higher valence edge in CaWO₄"}, "standard_errors": {}, "definitions": {"valence_offset_eV": "The film's valence edge less the substrate's.", "conduction_offset_eV": "The film's conduction edge less the substrate's.", "work_of_separation_J_per_m2": "The energy to part the interface into two relaxed slabs, with the film still strained.", "shortest_distance_across_A": "The shortest distance between an atom of the substrate and one of the film.", "interface_dipole_eV": "How far joining raises the film's levels against the substrate's, from where a common vacuum level puts them."}, "search": ["the learned potential PET-MAD, with D3's dispersion, relaxed 32 placings, and has a work of separation of 1.10 J/m² for this one", "InF₃ ends, before relaxing and in one cell of its face, in F₂, In₂F₂ at 1.0 Å, F₂ at 1.9 Å, F₂ at 2.8 Å", "CaWO₄ ends, before relaxing and in one cell of its face, in O₂, CaW at 1.0 Å, O₂ at 2.0 Å, O₂ at 2.8 Å"], "other_endings": [], "bonding": "shortest distance across 2.15 Å (O–In, the film's atom first); contacts within 1.17 times their covalent radii and 0.7 Å of both atoms' shortest: O–In 5.1 per nm² at 2.15–2.35 Å, Ca–F 5.1 per nm² at 2.18–2.52 Å, W–F 1.3 per nm² at 2.50 Å", "structure": {"cell_A": [[5.083, 0.0, 0.0], [0.0, 15.343, 0.0], [0.0, 0.0, 53.76]], "symbols": "F F In In F F F F F F In In F F F F F F In In F F F F F F In In F F F F F F In In F F F F F F In In F F F F F F In In F F F F F F In In F F F F F F In In F F F F F F In In F F F F F F In In F F F F F F In In F F F F F F In In F F F F F F In In F F F F O O Ca W O O O O Ca W O O O O Ca W O O O O Ca W O O O O Ca W O O O O Ca W O O O O Ca W O O O O Ca W O O O O Ca W O O O O Ca W O O O O Ca W O O O O Ca W O O O O Ca W O O O O Ca W O O O O Ca W O O O O Ca W O O O O Ca W O O O O Ca W O O O O Ca W O O O O Ca W O O O O Ca W O O", "substrate_atoms": 112, "positions_from_the_learned_potential_A": [[1.12, 3.41, 6.98], [3.95, 7.29, 7.02], [5.02, 6.64, 8.5], [0.07, 2.79, 8.48], [0.83, 0.86, 8.61], [4.27, 4.7, 8.59], [3.44, 2.08, 9.4], [1.65, 5.92, 9.4], [4.16, 6.97, 10.35], [0.93, 3.14, 10.34], [2.57, 2.33, 11.31], [2.51, 6.17, 11.31], [3.33, 4.26, 11.33], [1.75, 0.43, 11.33], [0.84, 5.42, 12.25], [4.25, 1.59, 12.25], [1.67, 2.64, 13.17], [3.41, 6.48, 13.17], [0.0, 5.71, 14.13], [0.0, 1.87, 14.13], [0.81, 7.63, 14.13], [4.28, 3.79, 14.13], [3.41, 1.11, 15.1], [1.67, 4.94, 15.1], [4.21, 6.01, 16.0], [0.87, 2.17, 16.0], [2.54, 1.4, 16.97], [2.54, 5.24, 16.97], [3.35, 3.32, 16.97], [1.74, 7.16, 16.97], [0.87, 4.47, 17.94], [4.21, 0.64, 17.94], [1.67, 1.7, 18.83], [3.41, 5.54, 18.83], [0.0, 4.77, 19.8], [0.0, 0.94, 19.8], [0.81, 6.69, 19.8], [4.28, 2.85, 19.8], [3.41, 0.17, 20.77], [1.67, 4.0, 20.77], [4.19, 5.02, 21.68], [0.83, 1.18, 21.7], [2.54, 0.46, 22.64], [2.46, 4.31, 22.61], [3.26, 2.39, 22.62], [1.7, 6.24, 22.52], [0.84, 3.63, 23.72], [4.15, 7.4, 23.7], [1.66, 0.75, 24.53], [3.25, 4.77, 24.44], [4.86, 4.16, 25.47], [5.01, 0.31, 25.53], [0.97, 5.83, 25.19], [4.27, 2.21, 25.17], [3.85, 6.09, 26.57], [1.15, 3.86, 26.98], [1.12, 11.08, 6.98], [3.95, 14.97, 7.02], [5.02, 14.31, 8.5], [0.07, 10.46, 8.48], [0.83, 8.53, 8.61], [4.27, 12.37, 8.59], [3.44, 9.76, 9.4], [1.65, 13.59, 9.4], [4.16, 14.64, 10.35], [0.93, 10.81, 10.34], [2.57, 10.0, 11.31], [2.51, 13.84, 11.31], [3.33, 11.93, 11.33], [1.75, 8.1, 11.33], [0.84, 13.09, 12.25], [4.25, 9.26, 12.25], [1.67, 10.31, 13.17], [3.41, 14.15, 13.17], [0.0, 13.38, 14.13], [0.0, 9.54, 14.13], [0.81, 15.3, 14.13], [4.28, 11.46, 14.13], [3.41, 8.78, 15.1], [1.67, 12.61, 15.1], [4.21, 13.68, 16.0], [0.87, 9.84, 16.0], [2.54, 9.08, 16.97], [2.54, 12.91, 16.97], [3.35, 10.99, 16.97], [1.74, 14.83, 16.97], [0.87, 12.14, 17.94], [4.21, 8.31, 17.94], [1.67, 9.38, 18.83], [3.41, 13.21, 18.83], [0.0, 12.44, 19.8], [0.0, 8.61, 19.8], [0.81, 14.36, 19.8], [4.28, 10.53, 19.8], [3.41, 7.84, 20.77], [1.67, 11.68, 20.77], [4.28, 12.8, 21.68], [0.85, 8.93, 21.69], [2.52, 8.13, 22.62], [2.67, 11.96, 22.62], [3.37, 10.02, 22.67], [1.82, 13.86, 22.76], [1.0, 11.32, 23.63], [4.18, 15.09, 23.72], [1.71, 8.38, 24.54], [3.66, 12.24, 24.51], [0.28, 11.58, 25.53], [0.01, 7.62, 25.51], [0.54, 13.69, 25.98], [4.61, 9.61, 25.58], [3.37, 0.16, 26.73], [2.05, 10.82, 26.27], [3.03, 11.37, 46.78], [1.29, 14.14, 46.78], [4.7, 12.74, 45.77], [2.16, 15.3, 45.79], [0.89, 11.07, 44.86], [3.44, 14.43, 44.87], [3.4, 11.91, 43.91], [0.93, 13.59, 43.91], [4.7, 15.3, 42.97], [2.16, 12.75, 42.93], [1.35, 11.49, 41.96], [2.99, 13.99, 41.96], [0.45, 13.98, 41.07], [3.88, 11.5, 41.06], [2.16, 15.3, 40.06], [4.7, 12.75, 40.08], [3.45, 13.52, 39.07], [0.87, 11.98, 39.07], [0.87, 14.53, 38.17], [3.45, 10.96, 38.17], [2.16, 12.74, 37.18], [4.7, 15.3, 37.16], [3.88, 14.06, 36.18], [0.45, 11.42, 36.17], [2.99, 11.42, 35.32], [1.34, 14.06, 35.31], [4.7, 12.75, 34.3], [2.16, 15.3, 34.33], [0.91, 10.96, 33.32], [3.41, 14.53, 33.32], [3.29, 11.93, 32.54], [0.89, 13.56, 32.38], [4.7, 0.04, 31.38], [2.13, 12.72, 31.42], [1.09, 11.68, 30.38], [2.95, 14.03, 30.51], [0.25, 14.11, 29.29], [3.57, 11.5, 29.98], [2.18, 15.24, 28.54], [4.38, 12.65, 28.84], [2.99, 13.12, 27.91], [0.11, 11.55, 27.7], [3.03, 6.25, 46.78], [1.29, 9.02, 46.78], [4.7, 7.63, 45.77], [2.16, 10.19, 45.79], [0.89, 5.95, 44.86], [3.44, 9.31, 44.87], [3.4, 6.79, 43.91], [0.93, 8.47, 43.91], [4.7, 10.19, 42.97], [2.16, 7.63, 42.93], [1.35, 6.38, 41.96], [2.99, 8.88, 41.96], [0.45, 8.86, 41.07], [3.88, 6.39, 41.06], [2.16, 10.19, 40.06], [4.7, 7.63, 40.08], [3.45, 8.4, 39.07], [0.87, 6.86, 39.07], [0.87, 9.42, 38.17], [3.45, 5.85, 38.17], [2.16, 7.63, 37.18], [4.7, 10.19, 37.16], [3.88, 8.94, 36.18], [0.45, 6.31, 36.17], [2.99, 6.31, 35.32], [1.34, 8.94, 35.31], [4.7, 7.63, 34.3], [2.16, 10.19, 34.33], [0.91, 5.84, 33.32], [3.41, 9.42, 33.32], [3.41, 6.81, 32.39], [0.95, 8.41, 32.43], [4.69, 10.19, 31.52], [2.18, 7.62, 31.41], [1.4, 6.42, 30.35], [3.09, 8.83, 30.45], [0.53, 9.05, 29.7], [3.99, 6.37, 29.49], [2.06, 10.35, 28.45], [4.71, 7.83, 28.73], [3.5, 8.65, 27.78], [0.88, 7.37, 27.52], [3.03, 1.14, 46.78], [1.29, 3.91, 46.78], [4.7, 2.52, 45.77], [2.16, 5.08, 45.79], [0.89, 0.84, 44.86], [3.44, 4.2, 44.87], [3.4, 1.68, 43.91], [0.93, 3.36, 43.91], [4.7, 5.07, 42.97], [2.16, 2.52, 42.93], [1.35, 1.26, 41.96], [2.99, 3.76, 41.96], [0.45, 3.75, 41.07], [3.88, 1.27, 41.06], [2.16, 5.07, 40.06], [4.7, 2.52, 40.08], [3.45, 3.29, 39.07], [0.87, 1.75, 39.07], [0.87, 4.3, 38.17], [3.45, 0.73, 38.17], [2.16, 2.52, 37.18], [4.7, 5.07, 37.16], [3.88, 3.83, 36.18], [0.45, 1.19, 36.17], [2.99, 1.19, 35.32], [1.34, 3.83, 35.31], [4.7, 2.52, 34.3], [2.16, 5.07, 34.33], [0.91, 0.73, 33.32], [3.41, 4.31, 33.32], [3.39, 1.79, 32.29], [0.96, 3.28, 32.32], [4.76, 5.05, 31.36], [2.17, 2.57, 31.23], [1.35, 1.22, 30.36], [3.04, 3.89, 30.39], [0.65, 3.62, 29.55], [3.81, 1.43, 29.47], [2.33, 5.22, 28.32], [4.85, 2.48, 28.47], [3.76, 3.46, 27.49], [0.69, 1.3, 27.44]], "relaxed_positions_A": [[1.12, 3.41, 6.98], [3.95, 7.29, 7.02], [5.02, 6.64, 8.5], [0.07, 2.79, 8.48], [0.83, 0.86, 8.61], [4.27, 4.7, 8.59], [3.44, 2.08, 9.4], [1.65, 5.92, 9.4], [4.16, 6.97, 10.35], [0.93, 3.14, 10.34], [2.57, 2.33, 11.31], [2.51, 6.17, 11.31], [3.33, 4.26, 11.33], [1.75, 0.43, 11.33], [0.84, 5.42, 12.25], [4.25, 1.59, 12.25], [1.67, 2.64, 13.17], [3.41, 6.48, 13.17], [0.0, 5.71, 14.13], [0.0, 1.87, 14.13], [0.81, 7.63, 14.13], [4.28, 3.79, 14.13], [3.41, 1.11, 15.1], [1.67, 4.94, 15.1], [4.21, 6.01, 16.0], [0.87, 2.17, 16.0], [2.54, 1.4, 16.97], [2.54, 5.24, 16.97], [3.35, 3.32, 16.97], [1.74, 7.16, 16.97], [0.87, 4.47, 17.94], [4.21, 0.64, 17.94], [1.67, 1.7, 18.83], [3.41, 5.54, 18.83], [0.0, 4.77, 19.8], [0.0, 0.94, 19.8], [0.81, 6.69, 19.8], [4.28, 2.85, 19.8], [3.41, 0.17, 20.77], [1.67, 4.0, 20.77], [4.18, 5.02, 21.66], [0.85, 1.17, 21.69], [2.55, 0.47, 22.65], [2.44, 4.31, 22.62], [3.26, 2.4, 22.57], [1.7, 6.25, 22.48], [0.83, 3.62, 23.72], [4.16, 7.42, 23.69], [1.66, 0.76, 24.52], [3.27, 4.79, 24.42], [4.85, 4.16, 25.49], [5.01, 0.33, 25.55], [0.95, 5.83, 25.14], [4.26, 2.21, 25.12], [3.85, 6.09, 26.55], [1.18, 3.86, 26.95], [1.12, 11.08, 6.98], [3.95, 14.97, 7.02], [5.02, 14.31, 8.5], [0.07, 10.46, 8.48], [0.83, 8.53, 8.61], [4.27, 12.37, 8.59], [3.44, 9.76, 9.4], [1.65, 13.59, 9.4], [4.16, 14.64, 10.35], [0.93, 10.81, 10.34], [2.57, 10.0, 11.31], [2.51, 13.84, 11.31], [3.33, 11.93, 11.33], [1.75, 8.1, 11.33], [0.84, 13.09, 12.25], [4.25, 9.26, 12.25], [1.67, 10.31, 13.17], [3.41, 14.15, 13.17], [0.0, 13.38, 14.13], [0.0, 9.54, 14.13], [0.81, 15.3, 14.13], [4.28, 11.46, 14.13], [3.41, 8.78, 15.1], [1.67, 12.61, 15.1], [4.21, 13.68, 16.0], [0.87, 9.84, 16.0], [2.54, 9.08, 16.97], [2.54, 12.91, 16.97], [3.35, 10.99, 16.97], [1.74, 14.83, 16.97], [0.87, 12.14, 17.94], [4.21, 8.31, 17.94], [1.67, 9.38, 18.83], [3.41, 13.21, 18.83], [0.0, 12.44, 19.8], [0.0, 8.61, 19.8], [0.81, 14.36, 19.8], [4.28, 10.53, 19.8], [3.41, 7.84, 20.77], [1.67, 11.68, 20.77], [4.28, 12.8, 21.67], [0.87, 8.93, 21.67], [2.52, 8.13, 22.63], [2.67, 11.97, 22.63], [3.37, 10.03, 22.62], [1.83, 13.87, 22.72], [1.0, 11.33, 23.63], [4.18, 15.09, 23.73], [1.71, 8.37, 24.53], [3.67, 12.23, 24.49], [0.28, 11.58, 25.54], [0.01, 7.61, 25.52], [0.54, 13.69, 25.96], [4.61, 9.61, 25.52], [3.35, 0.18, 26.7], [2.06, 10.79, 26.26], [3.02, 11.38, 46.72], [1.28, 14.15, 46.72], [4.7, 12.76, 45.71], [2.16, 15.32, 45.73], [0.88, 11.08, 44.8], [3.44, 14.44, 44.81], [3.39, 11.92, 43.85], [0.93, 13.6, 43.86], [4.7, 15.31, 42.91], [2.16, 12.76, 42.88], [1.34, 11.5, 41.9], [2.98, 14.0, 41.9], [0.44, 13.99, 41.01], [3.88, 11.51, 41.0], [2.16, 15.31, 40.0], [4.7, 12.76, 40.02], [3.44, 13.53, 39.02], [0.87, 11.99, 39.01], [0.87, 14.54, 38.11], [3.44, 10.97, 38.11], [2.16, 12.76, 37.13], [4.7, 15.31, 37.11], [3.88, 14.07, 36.12], [0.44, 11.43, 36.11], [2.99, 11.43, 35.26], [1.34, 14.07, 35.25], [4.7, 12.76, 34.25], [2.16, 15.31, 34.27], [0.9, 10.97, 33.26], [3.41, 14.55, 33.26], [3.28, 11.94, 32.49], [0.89, 13.57, 32.33], [4.7, 0.04, 31.36], [2.13, 12.72, 31.38], [1.08, 11.68, 30.33], [2.97, 14.03, 30.46], [0.27, 14.12, 29.27], [3.57, 11.51, 29.95], [2.18, 15.23, 28.52], [4.39, 12.66, 28.82], [3.02, 13.13, 27.86], [0.13, 11.53, 27.68], [3.02, 6.26, 46.72], [1.28, 9.03, 46.72], [4.7, 7.64, 45.71], [2.16, 10.2, 45.73], [0.88, 5.96, 44.8], [3.44, 9.32, 44.81], [3.39, 6.8, 43.85], [0.93, 8.49, 43.86], [4.7, 10.2, 42.91], [2.16, 7.64, 42.88], [1.34, 6.39, 41.9], [2.98, 8.89, 41.9], [0.44, 8.88, 41.01], [3.88, 6.4, 41.0], [2.16, 10.2, 40.0], [4.7, 7.64, 40.02], [3.44, 8.41, 39.02], [0.87, 6.87, 39.01], [0.87, 9.43, 38.11], [3.44, 5.86, 38.11], [2.16, 7.64, 37.13], [4.7, 10.2, 37.11], [3.88, 8.96, 36.12], [0.44, 6.32, 36.11], [2.99, 6.32, 35.26], [1.34, 8.95, 35.25], [4.7, 7.64, 34.25], [2.16, 10.2, 34.27], [0.9, 5.85, 33.26], [3.41, 9.43, 33.26], [3.4, 6.82, 32.35], [0.95, 8.43, 32.39], [4.69, 10.2, 31.49], [2.18, 7.64, 31.36], [1.37, 6.43, 30.31], [3.1, 8.83, 30.39], [0.55, 9.03, 29.69], [3.97, 6.37, 29.46], [2.08, 10.33, 28.45], [4.72, 7.82, 28.72], [3.54, 8.67, 27.74], [0.89, 7.35, 27.51], [3.02, 1.15, 46.72], [1.28, 3.92, 46.72], [4.7, 2.53, 45.71], [2.16, 5.09, 45.73], [0.88, 0.85, 44.8], [3.44, 4.21, 44.81], [3.39, 1.69, 43.85], [0.93, 3.37, 43.86], [4.7, 5.08, 42.91], [2.16, 2.53, 42.88], [1.34, 1.28, 41.9], [2.98, 3.77, 41.9], [0.44, 3.76, 41.01], [3.88, 1.28, 41.0], [2.16, 5.08, 40.0], [4.7, 2.53, 40.02], [3.44, 3.3, 39.02], [0.87, 1.76, 39.01], [0.87, 4.31, 38.11], [3.44, 0.74, 38.11], [2.16, 2.53, 37.13], [4.7, 5.09, 37.11], [3.88, 3.84, 36.12], [0.44, 1.2, 36.11], [2.99, 1.2, 35.26], [1.34, 3.84, 35.25], [4.7, 2.53, 34.25], [2.16, 5.09, 34.27], [0.9, 0.74, 33.26], [3.41, 4.32, 33.26], [3.36, 1.78, 32.24], [0.96, 3.3, 32.27], [4.75, 5.07, 31.35], [2.17, 2.57, 31.18], [1.31, 1.25, 30.28], [3.05, 3.89, 30.34], [0.65, 3.65, 29.51], [3.79, 1.43, 29.45], [2.31, 5.2, 28.34], [4.86, 2.47, 28.48], [3.78, 3.45, 27.46], [0.69, 1.3, 27.43]], "largest_force_eV_per_A": 0.059}, "notes_on_the_results": {"warnings": ["The calculated cell of InF₃ differs in shape from its measured one by over 5%, so the fit and the strains may not be the real crystal's."]}, "run_times": ["structure search with the learned potential PET-MAD and D3 (238 atoms): 631 s on 16 vCPUs (AMD EPYC).", "r²SCAN+rVV10 potentials and edges of a bulk crystal in our DFT code, 2 runs (8 to 12 atoms): 8 to 10 s each on 16 vCPUs (AMD EPYC, Intel Xeon).", "HSE06 band edges of a bulk crystal in our DFT code, 2 runs (8 to 12 atoms): 8 to 14 s each on 16 vCPUs (AMD EPYC, Intel Xeon).", "r²SCAN+rVV10 relaxation of a slab in our DFT code, 3 runs (112 to 238 atoms): 117 to 1,524 s each on 16 vCPUs (Intel Xeon).", "r²SCAN+rVV10 single point of a slab in our DFT code, 3 runs (112 to 238 atoms): 81 to 474 s each on 16 vCPUs (Intel Xeon)."]}